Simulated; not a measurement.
{"material": "amorphous Ge₂₈Si₂₁Ga₂₀Te₃₁", "family": "selector and phase-change alloys", "design": {"base": "Ge", "second": "Si", "second_percent": 21, "third": "Te", "third_percent": 31, "fourth": "Ga", "fourth_percent": 20}, "nominal_atomic_percent": {"Ga": 20.0, "Ge": 28.0, "Si": 21.0, "Te": 31.0}, "method": "One cell of this glass, which learned potentials quenched from the melt and DFT then relaxed. One cell's values scatter about the glass's. The melts were cooled under a load, which was chosen to bring six trial glasses near their measured densities. So fast a quench leaves more disorder than a real glass has, and the composition may really crystallise or unmix. VASP then calculated the cells in r²SCAN+rVV10 at one k-point, without spin. A cell counts as relaxed if no force is over 0.15 eV/Å. A learned potential proposes how the ions follow a strain or a field, and directions in which it slides are pinned. That can leave one cell's modulus a fifth too high. The moduli are Voigt's averages, an upper bound. Neighbours are counted within 0.4 Å of the sum of their covalent radii but not across four-membered rings, and their means are over the atoms. The mean bond length averages each kind of bond's median. The formation energy is from the elements' crystals and molecules, whose runs had their own cutoff and k-meshes, with no correction. The electrons' responses are plain r²SCAN's. The spectrum is of independent electrons on a finer mesh, with the empty bands raised by HSE06's shift. Tauc's line is fitted where α is 100,000 to 400,000 per cm. The index is at 1550 nm, from that spectrum alone. The index leaves out the defects' absorption, below the Tauc gap or under 0.25 eV in r²SCAN. A nearly gapless cell's index can be a fifth from the others'.", "check_against_measurements": {"summary": "Against measurements on chalcogenide films and glasses, this method's mean error, and its root-mean-square error in a change, were: density 3% low and 4% (32 cases, and 1 with no value); Young's modulus 14% low and 20% (32 cases); index 7% high and 11% (18 cases); dielectric constant κ 4% high and 24% (8 cases, and 2 with no value); Tauc gap 22% low and 29% (27 cases). Over amorphous materials of all sorts, they were 1% high and 2% for 50 bond lengths, and 1% high and 13% for 53 coordination numbers. Between like materials the Tauc gap did no better than predicting no change. There were too few cases to judge dielectric constant κ. No formation energy or thermal conductivity was compared.", "properties": {"density": {"bar": "met", "least_change_taken_as_resolved": "10%"}, "Young's modulus": {"bar": "missed, with an error in a change of 20%, against a bar of 13% and 44% for predicting no change", "least_change_taken_as_resolved": "22%"}, "refractive index": {"bar": "missed, with an error in a change of 11%, against a bar of 3.5% and 22% for predicting no change", "least_change_taken_as_resolved": "13%"}, "mean bond length": {"bar": "missed, with an error in a change of 2.7% among films, against a bar of 2% and 22% for predicting no change", "least_change_taken_as_resolved": "4%"}, "mean coordination number": {"bar": "missed, with an error in a change of 13% (15% among films), against a bar of 10% and 69% for predicting no change", "least_change_taken_as_resolved": "17%"}}, "failed": {"Tauc gap, between like materials": "an error in a change of 29%, against a bar of 9% and 24% for predicting no change"}}, "atoms_in_the_cell": {"Ga": 20, "Ge": 28, "Si": 21, "Te": 31}, "density_g_per_cm3": 4.934, "youngs_modulus_gpa": 55.731, "mean_coordination": 3.58, "mean_bond_length_angstrom": 2.538, "formation_energy_ev_per_atom": 0.014, "bulk_modulus_gpa": 38.38, "shear_modulus_gpa": 22.151, "failures": [], "structure_from_the_learned_potential": {"cubic_cell_side_angstrom": 13.865, "positions_angstrom": {"Ga": [[11.018, 13.674, 0.759], [0.842, 9.58, 0.493], [1.018, 0.367, 7.789], [4.522, 9.376, 6.613], [6.139, 3.191, 5.387], [5.749, 11.349, 3.802], [9.335, 8.028, 1.048], [11.405, 12.565, 10.591], [13.729, 10.115, 7.633], [6.358, 13.29, 0.558], [7.267, 7.158, 7.983], [3.576, 5.045, 0.608], [8.286, 4.246, 5.757], [4.75, 2.768, 12.015], [5.72, 12.89, 7.316], [11.094, 11.507, 4.141], [3.587, 4.632, 10.899], [2.736, 12.281, 2.252], [12.729, 1.321, 8.505], [12.799, 8.276, 3.215]], "Ge": [[10.795, 2.459, 12.084], [5.645, 4.99, 1.925], [9.395, 9.752, 12.959], [5.987, 1.022, 8.71], [9.707, 5.855, 12.181], [1.852, 6.948, 5.804], [4.16, 2.049, 2.389], [6.158, 7.073, 12.759], [3.091, 0.245, 3.941], [1.263, 13.364, 5.537], [2.278, 2.872, 4.652], [6.451, 1.334, 2.024], [9.716, 12.937, 2.701], [4.979, 2.91, 7.511], [9.796, 12.873, 5.893], [6.753, 1.03, 4.416], [7.153, 5.237, 9.441], [0.182, 4.282, 3.85], [6.734, 9.312, 9.289], [9.844, 3.076, 4.187], [13.316, 10.584, 3.843], [4.411, 4.037, 3.926], [8.704, 3.83, 8.17], [4.815, 4.948, 8.844], [12.826, 5.879, 0.161], [7.409, 3.401, 1.202], [12.22, 2.928, 4.886], [10.107, 12.234, 12.698]], "Si": [[10.412, 5.908, 0.626], [7.463, 5.282, 11.772], [9.705, 3.833, 1.776], [13.285, 11.344, 9.651], [5.094, 13.305, 5.017], [0.937, 10.963, 5.632], [0.533, 11.471, 1.907], [11.046, 2.301, 0.608], [8.518, 1.79, 11.58], [7.011, 3.217, 12.712], [7.805, 11.79, 6.815], [10.761, 4.918, 8.767], [11.409, 7.234, 8.912], [13.413, 7.459, 10.127], [0.279, 7.44, 1.41], [11.283, 4.54, 11.005], [13.59, 9.565, 11.178], [9.08, 0.727, 4.342], [2.582, 9.362, 5.207], [13.314, 5.568, 11.608], [8.284, 1.737, 9.247]], "Te": [[4.562, 0.497, 10.799], [1.52, 12.803, 9.928], [12.812, 0.374, 4.529], [6.626, 7.493, 1.467], [13.356, 3.414, 1.192], [7.011, 9.732, 5.483], [7.661, 11.391, 1.858], [12.181, 9.307, 13.278], [3.98, 12.504, 13.82], [3.546, 6.768, 12.482], [7.73, 13.245, 12.08], [10.21, 8.886, 3.318], [13.593, 13.346, 0.485], [1.446, 7.988, 8.449], [2.33, 2.743, 7.401], [13.029, 6.502, 5.169], [4.884, 6.688, 6.784], [8.735, 10.912, 8.996], [2.906, 2.541, 0.106], [2.191, 6.213, 2.547], [3.752, 9.779, 2.934], [1.103, 3.839, 10.893], [8.898, 6.732, 5.972], [6.469, 9.55, 11.962], [2.029, 9.983, 12.079], [10.28, 0.138, 8.407], [9.658, 8.071, 10.676], [12.759, 0.978, 11.178], [4.576, 10.852, 8.776], [12.658, 3.763, 7.491], [11.464, 8.873, 7.015]]}}, "structure_relaxed_by_dft": {"cubic_cell_side_angstrom": 13.896, "positions_angstrom": {"Ga": [[11.041, 13.624, 0.702], [0.881, 9.597, 0.467], [0.899, 0.276, 7.785], [4.583, 9.372, 6.632], [6.247, 3.222, 5.446], [5.803, 11.265, 3.818], [9.41, 7.996, 0.997], [11.406, 12.557, 10.553], [13.796, 10.114, 7.645], [6.283, 13.387, 0.655], [7.344, 7.166, 8.033], [3.578, 5.0, 0.626], [8.404, 4.268, 5.733], [4.751, 2.723, 12.076], [5.728, 12.875, 7.321], [11.066, 11.429, 4.083], [3.547, 4.568, 10.937], [2.78, 12.227, 2.213], [12.741, 1.386, 8.546], [12.818, 8.34, 3.174]], "Ge": [[10.82, 2.405, 12.047], [5.663, 5.036, 1.922], [9.357, 9.753, 12.978], [6.01, 0.999, 8.714], [9.693, 5.787, 12.193], [1.769, 7.058, 5.845], [3.981, 2.105, 2.647], [6.142, 7.077, 12.77], [3.184, 0.066, 3.879], [1.396, 13.43, 5.526], [2.373, 4.523, 5.202], [6.292, 1.378, 2.174], [9.707, 12.942, 2.669], [5.095, 2.953, 7.559], [9.851, 12.827, 5.86], [6.789, 1.017, 4.526], [7.148, 5.237, 9.46], [0.221, 4.438, 3.88], [6.767, 9.36, 9.312], [9.94, 3.065, 4.16], [13.348, 10.631, 3.84], [4.551, 4.141, 3.984], [8.71, 3.802, 8.171], [4.805, 4.945, 8.902], [12.827, 5.772, 0.124], [7.358, 3.372, 1.244], [12.356, 2.926, 4.859], [10.075, 12.226, 12.675]], "Si": [[10.432, 5.835, 0.585], [7.442, 5.266, 11.792], [9.698, 3.755, 1.736], [13.329, 11.328, 9.654], [5.157, 13.236, 5.009], [0.967, 10.982, 5.631], [0.558, 11.484, 1.894], [11.026, 2.235, 0.526], [8.515, 1.789, 11.59], [7.001, 3.203, 12.762], [7.831, 11.813, 6.835], [10.758, 4.97, 8.728], [11.452, 7.285, 8.949], [13.439, 7.446, 10.17], [0.152, 7.453, 1.296], [11.264, 4.507, 10.96], [13.656, 9.585, 11.205], [9.124, 0.688, 4.327], [2.654, 9.422, 5.204], [13.289, 5.525, 11.613], [8.294, 1.714, 9.256]], "Te": [[4.54, 0.489, 10.78], [1.537, 12.76, 9.93], [12.857, 0.364, 4.61], [6.648, 7.49, 1.445], [13.363, 3.291, 1.07], [7.09, 9.707, 5.534], [7.636, 11.412, 1.823], [12.21, 9.577, 13.295], [3.979, 12.495, 13.811], [3.53, 6.727, 12.525], [7.65, 13.317, 12.189], [10.205, 8.869, 3.3], [13.644, 13.453, 0.589], [1.49, 7.919, 8.506], [2.478, 2.71, 7.146], [13.034, 6.555, 5.142], [4.945, 6.713, 6.789], [8.704, 11.06, 9.091], [2.902, 2.493, 0.196], [2.055, 6.245, 2.449], [3.784, 9.708, 2.899], [1.054, 3.76, 10.963], [9.049, 6.733, 6.063], [6.48, 9.585, 11.991], [2.078, 10.008, 12.095], [10.321, 0.111, 8.425], [9.66, 8.046, 10.725], [12.82, 0.882, 11.212], [4.571, 10.863, 8.786], [12.752, 3.836, 7.504], [11.44, 8.981, 7.115]]}}, "run_times": ["melt and quench on a learned NEP in LAMMPS, and an anneal on PET-MAD-S 1.6, 6 runs (100 atoms): 1,034 to 1,267 s each on 4 vCPUs (AMD EPYC).", "r²SCAN+rVV10 relaxation in VASP, 6 runs (100 atoms): 401 to 1,454 s each on 16 vCPUs (AMD EPYC, Intel Xeon).", "r²SCAN response to a field in VASP, with no result, 2 runs: 84 to 98 s each on 16 vCPUs (AMD EPYC, Intel Xeon).", "r²SCAN+rVV10 elastic constants in VASP, 6 runs (100 atoms): 802 to 990 s each on 16 vCPUs (AMD EPYC, Intel Xeon).", "HSE06 levels in VASP, 4 runs (100 atoms): 106 to 428 s each on 16 vCPUs (AMD EPYC, Intel Xeon).", "r²SCAN optical spectrum in VASP, 4 runs (100 atoms): 301 to 571 s each on 16 vCPUs (AMD EPYC, Intel Xeon).", "r²SCAN response to a field in VASP, 2 runs (100 atoms): 1,155 to 2,627 s each on 16 vCPUs (AMD EPYC, Intel Xeon).", "r²SCAN+rVV10 force constants in VASP, 2 runs (100 atoms): 565 to 709 s each on 16 vCPUs (AMD EPYC)."]}